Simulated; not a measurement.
{"formula": "CsMoP2O7", "space_group": "P2_1/c", "property": "infrared spectrum", "method": {"name": "r²SCAN+U (U = 2.7 eV on Mo), from the harmonic vibrations at Γ and the Born charges, with those charges from Berry phases, and with the electronic permittivity in HSE06", "program": "dft", "known_error": "In our tests of r²SCAN on 200 measured infrared and Raman lines of 41 crystals, half of the frequencies were within 1.6% and nine in ten within 7%, soft ones worst, but no intensity was compared with a measurement; none of those tests was on a magnet."}, "notes": ["In our tests HSE06's electronic permittivity was 5% below the measured one in MnO, and 7 to 25% below PBEsol+U's in four oxides.", "By symmetry, the optical modes are 33Ag + 33Bg, seen in Raman spectra alone; and 32Au + 31Bu, seen in infrared spectra alone.", "Only a few kinds of bond are examined in naming a mode's motion, so it may also stretch others.", "The lines are at their harmonic, transverse frequencies. Stability away from Γ wasn't calculated. Intensities are areas, averaged over directions and for a mole of the formula as it's written. A relative one has the largest as 100, and is null where symmetry forbids the line. Brackets give the direction of the field that is absorbed. Only the main shares of the kinetic energy are given.", "The remaining notes are on the crystal's structure and ground state.", "The gap in r²SCAN+U may be too narrow, but a U on Mo or W can also open a gap in a crystal that is really a metal.", "r²SCAN+U can choose the wrong magnetic order, or give one to a crystal that really has none."], "caution": "Some of these results are doubtful; see the notes after them.", "structure": {"cell": {"a": 7.749, "b": 10.435, "c": 8.549, "beta": 104.76}, "sites": [["Cs", "4e", 0.1955, 0.1923, 0.0483], ["Mo", "4e", 0.2378, 0.6008, 0.2581], ["P", "4e", 0.1293, 0.5977, 0.8284], ["P", "4e", 0.4284, 0.6306, 0.6864], ["O", "4e", 0.0035, 0.0036, 0.7723], ["O", "4e", 0.0853, 0.7324, 0.7598], ["O", "4e", 0.144, 0.5895, 0.0062], ["O", "4e", 0.3217, 0.5594, 0.8022], ["O", "4e", 0.3229, 0.6028, 0.5155], ["O", "4e", 0.3858, 0.0734, 0.767], ["O", "4e", 0.4414, 0.7276, 0.2311]], "relaxed_in": "r²SCAN+U (U = 2.7 eV on Mo)", "starting_structure": "a calculated one from the Materials Project"}, "values": {"infrared_active_lines": 63, "strongest_line_cm-1": 1056, "its_intensity_km_per_mol": 1647, "total_intensity_km_per_mol": 8735, "highest_polar_longitudinal_frequency_cm-1": 1265, "lines": [{"frequency_cm-1": 48, "symmetry": "Ag", "relative_intensity": null, "raman_active": true, "kinetic_energy": "Cs 98%"}, {"frequency_cm-1": 51, "symmetry": "Bu (⊥ b)", "relative_intensity": 0, "raman_active": false, "kinetic_energy": "Cs 90%"}, {"frequency_cm-1": 53, "symmetry": "Bg", "relative_intensity": null, "raman_active": true, "kinetic_energy": "Cs 94%"}, {"frequency_cm-1": 57, "symmetry": "Au (∥ b)", "relative_intensity": 0, "raman_active": false, "kinetic_energy": "Cs 87%"}, {"frequency_cm-1": 58, "symmetry": "Ag", "relative_intensity": null, "raman_active": true, "kinetic_energy": "Cs 76%, O 16%"}, {"frequency_cm-1": 59, "symmetry": "Bg", "relative_intensity": null, "raman_active": true, "kinetic_energy": "Cs 71%, O 23%"}, {"frequency_cm-1": 67, "symmetry": "Au (∥ b)", "relative_intensity": 0, "raman_active": false, "kinetic_energy": "Cs 67%, O 21%"}, {"frequency_cm-1": 68, "symmetry": "Ag", "relative_intensity": null, "raman_active": true, "kinetic_energy": "Cs 78%"}, {"frequency_cm-1": 68, "symmetry": "Bg", "relative_intensity": null, "raman_active": true, "kinetic_energy": "O 53%, Cs 39%", "motion": "turns P₂O₇ groups"}, {"frequency_cm-1": 70, "symmetry": "Bg", "relative_intensity": null, "raman_active": true, "kinetic_energy": "O 46%, Cs 30%, Mo 19%"}, {"frequency_cm-1": 72, "symmetry": "Bu (⊥ b)", "relative_intensity": 0, "raman_active": false, "kinetic_energy": "Cs 74%"}, {"frequency_cm-1": 79, "symmetry": "Au (∥ b)", "relative_intensity": 0, "raman_active": false, "kinetic_energy": "Cs 51%, O 32%"}, {"frequency_cm-1": 93, "symmetry": "Ag", "relative_intensity": null, "raman_active": true, "kinetic_energy": "O 42%, Mo 26%, Cs 22%"}, {"frequency_cm-1": 93, "symmetry": "Au (∥ b)", "relative_intensity": 0, "raman_active": false, "kinetic_energy": "O 55%, P 25%, Mo 16%"}, {"frequency_cm-1": 95, "symmetry": "Bg", "relative_intensity": null, "raman_active": true, "kinetic_energy": "Cs 51%, O 35%"}, {"frequency_cm-1": 96, "symmetry": "Au (∥ b)", "relative_intensity": 0, "raman_active": false, "kinetic_energy": "Cs 46%, O 30%, Mo 17%"}, {"frequency_cm-1": 98, "symmetry": "Ag", "relative_intensity": null, "raman_active": true, "kinetic_energy": "O 49%, Mo 26%, P 19%"}, {"frequency_cm-1": 101, "symmetry": "Bu (⊥ b)", "relative_intensity": 1, "raman_active": false, "kinetic_energy": "Cs 64%, O 15%"}, {"frequency_cm-1": 107, "symmetry": "Ag", "relative_intensity": null, "raman_active": true, "kinetic_energy": "O 64%, P 20%"}, {"frequency_cm-1": 120, "symmetry": "Au (∥ b)", "relative_intensity": 0, "raman_active": false, "kinetic_energy": "O 70%, P 19%"}, {"frequency_cm-1": 125, "symmetry": "Bg", "relative_intensity": null, "raman_active": true, "kinetic_energy": "O 64%, P 21%", "motion": "shifts P₂O₇ groups"}, {"frequency_cm-1": 131, "symmetry": "Ag", "relative_intensity": null, "raman_active": true, "kinetic_energy": "O 66%, P 21%", "motion": "shifts P₂O₇ groups"}, {"frequency_cm-1": 137, "symmetry": "Bg", "relative_intensity": null, "raman_active": true, "kinetic_energy": "O 52%, Mo 33%"}, {"frequency_cm-1": 146, "symmetry": "Bu (⊥ b)", "relative_intensity": 0, "raman_active": false, "kinetic_energy": "O 91%"}, {"frequency_cm-1": 151, "symmetry": "Ag", "relative_intensity": null, "raman_active": true, "kinetic_energy": "O 81%", "motion": "turns P₂O₇ groups"}, {"frequency_cm-1": 155, "symmetry": "Au (∥ b)", "relative_intensity": 0, "raman_active": false, "kinetic_energy": "O 86%"}, {"frequency_cm-1": 156, "symmetry": "Bg", "relative_intensity": null, "raman_active": true, "kinetic_energy": "O 64%, P 28%", "motion": "shifts P₂O₇ groups"}, {"frequency_cm-1": 157, "symmetry": "Bu (⊥ b)", "relative_intensity": 0, "raman_active": false, "kinetic_energy": "O 79%"}, {"frequency_cm-1": 161, "symmetry": "Bu (⊥ b)", "relative_intensity": 0, "raman_active": false, "kinetic_energy": "O 77%", "motion": "turns P₂O₇ groups"}, {"frequency_cm-1": 166, "symmetry": "Ag", "relative_intensity": null, "raman_active": true, "kinetic_energy": "O 82%"}, {"frequency_cm-1": 169, "symmetry": "Au (∥ b)", "relative_intensity": 0, "raman_active": false, "kinetic_energy": "O 90%", "motion": "bends P₂O₇ groups"}, {"frequency_cm-1": 171, "symmetry": "Bu (⊥ b)", "relative_intensity": 0, "raman_active": false, "kinetic_energy": "O 82%, P 16%", "motion": "bends P₂O₇ groups"}, {"frequency_cm-1": 176, "symmetry": "Bg", "relative_intensity": null, "raman_active": true, "kinetic_energy": "O 54%, P 26%, Mo 19%"}, {"frequency_cm-1": 186, "symmetry": "Ag", "relative_intensity": null, "raman_active": true, "kinetic_energy": "O 51%, Mo 43%"}, {"frequency_cm-1": 186, "symmetry": "Bg", "relative_intensity": null, "raman_active": true, "kinetic_energy": "O 87%", "motion": "bends P₂O₇ groups"}, {"frequency_cm-1": 189, "symmetry": "Bu (⊥ b)", "relative_intensity": 1, "raman_active": false, "kinetic_energy": "O 72%, Mo 17%"}, {"frequency_cm-1": 194, "symmetry": "Au (∥ b)", "relative_intensity": 0, "raman_active": false, "kinetic_energy": "O 77%"}, {"frequency_cm-1": 203, "symmetry": "Au (∥ b)", "relative_intensity": 0, "raman_active": false, "kinetic_energy": "Mo 58%, O 37%"}, {"frequency_cm-1": 205, "symmetry": "Ag", "relative_intensity": null, "raman_active": true, "kinetic_energy": "O 63%, Mo 28%", "motion": "bends P₂O₇ groups"}, {"frequency_cm-1": 206, "symmetry": "Bu (⊥ b)", "relative_intensity": 0, "raman_active": false, "kinetic_energy": "O 78%"}, {"frequency_cm-1": 212, "symmetry": "Bg", "relative_intensity": null, "raman_active": true, "kinetic_energy": "O 64%, Mo 28%"}, {"frequency_cm-1": 217, "symmetry": "Au (∥ b)", "relative_intensity": 3, "raman_active": false, "kinetic_energy": "O 64%, Mo 26%"}, {"frequency_cm-1": 239, "symmetry": "Ag", "relative_intensity": null, "raman_active": true, "kinetic_energy": "O 62%, Mo 28%"}, {"frequency_cm-1": 246, "symmetry": "Bu (⊥ b)", "relative_intensity": 0, "raman_active": false, "kinetic_energy": "Mo 80%, O 16%"}, {"frequency_cm-1": 249, "symmetry": "Bg", "relative_intensity": null, "raman_active": true, "kinetic_energy": "Mo 61%, O 32%"}, {"frequency_cm-1": 266, "symmetry": "Ag", "relative_intensity": null, "raman_active": true, "kinetic_energy": "O 50%, Mo 41%"}, {"frequency_cm-1": 269, "symmetry": "Bg", "relative_intensity": null, "raman_active": true, "kinetic_energy": "Mo 49%, O 40%"}, {"frequency_cm-1": 274, "symmetry": "Au (∥ b)", "relative_intensity": 0, "raman_active": false, "kinetic_energy": "O 44%, Mo 43%"}, {"frequency_cm-1": 282, "symmetry": "Bu (⊥ b)", "relative_intensity": 3, "raman_active": false, "kinetic_energy": "O 77%", "motion": "bends P₂O₇ groups"}, {"frequency_cm-1": 289, "symmetry": "Au (∥ b)", "relative_intensity": 6, "raman_active": false, "kinetic_energy": "O 73%, Mo 15%"}, {"frequency_cm-1": 292, "symmetry": "Ag", "relative_intensity": null, "raman_active": true, "kinetic_energy": "O 63%, Mo 22%"}, {"frequency_cm-1": 292, "symmetry": "Bg", "relative_intensity": null, "raman_active": true, "kinetic_energy": "O 80%", "motion": "bends P₂O₇ groups"}, {"frequency_cm-1": 295, "symmetry": "Bu (⊥ b)", "relative_intensity": 16, "raman_active": false, "kinetic_energy": "O 46%, Mo 44%"}, {"frequency_cm-1": 305, "symmetry": "Bu (⊥ b)", "relative_intensity": 3, "raman_active": false, "kinetic_energy": "O 88%", "motion": "bends P₂O₇ groups"}, {"frequency_cm-1": 310, "symmetry": "Au (∥ b)", "relative_intensity": 0, "raman_active": false, "kinetic_energy": "O 87%", "motion": "bends P₂O₇ groups"}, {"frequency_cm-1": 316, "symmetry": "Bg", "relative_intensity": null, "raman_active": true, "kinetic_energy": "O 91%", "motion": "bends P₂O₇ groups"}, {"frequency_cm-1": 321, "symmetry": "Bu (⊥ b)", "relative_intensity": 0, "raman_active": false, "kinetic_energy": "O 88%", "motion": "bends P₂O₇ groups"}, {"frequency_cm-1": 328, "symmetry": "Ag", "relative_intensity": null, "raman_active": true, "kinetic_energy": "O 90%", "motion": "bends P₂O₇ groups"}, {"frequency_cm-1": 342, "symmetry": "Bg", "relative_intensity": null, "raman_active": true, "kinetic_energy": "O 84%, P 15%", "motion": "bends P₂O₇ groups"}, {"frequency_cm-1": 344, "symmetry": "Au (∥ b)", "relative_intensity": 3, "raman_active": false, "kinetic_energy": "O 84%"}, {"frequency_cm-1": 345, "symmetry": "Ag", "relative_intensity": null, "raman_active": true, "kinetic_energy": "O 85%", "motion": "bends P₂O₇ groups"}, {"frequency_cm-1": 349, "symmetry": "Ag", "relative_intensity": null, "raman_active": true, "kinetic_energy": "O 78%"}, {"frequency_cm-1": 351, "symmetry": "Bu (⊥ b)", "relative_intensity": 9, "raman_active": false, "kinetic_energy": "O 71%, Mo 22%", "motion": "stretches Mo–O"}, {"frequency_cm-1": 353, "symmetry": "Bg", "relative_intensity": null, "raman_active": true, "kinetic_energy": "O 72%, Mo 19%", "motion": "stretches Mo–O"}, {"frequency_cm-1": 355, "symmetry": "Au (∥ b)", "relative_intensity": 7, "raman_active": false, "kinetic_energy": "O 76%", "motion": "bends P₂O₇ groups"}, {"frequency_cm-1": 387, "symmetry": "Au (∥ b)", "relative_intensity": 9, "raman_active": false, "kinetic_energy": "O 87%", "motion": "bends P₂O₇ groups"}, {"frequency_cm-1": 391, "symmetry": "Ag", "relative_intensity": null, "raman_active": true, "kinetic_energy": "O 83%", "motion": "bends P₂O₇ groups"}, {"frequency_cm-1": 398, "symmetry": "Bu (⊥ b)", "relative_intensity": 0, "raman_active": false, "kinetic_energy": "O 92%", "motion": "bends P₂O₇ groups"}, {"frequency_cm-1": 399, "symmetry": "Bg", "relative_intensity": null, "raman_active": true, "kinetic_energy": "O 91%", "motion": "bends P₂O₇ groups"}, {"frequency_cm-1": 419, "symmetry": "Ag", "relative_intensity": null, "raman_active": true, "kinetic_energy": "O 90%", "motion": "bends P₂O₇ groups"}, {"frequency_cm-1": 420, "symmetry": "Au (∥ b)", "relative_intensity": 2, "raman_active": false, "kinetic_energy": "O 85%", "motion": "bends P₂O₇ groups"}, {"frequency_cm-1": 422, "symmetry": "Bu (⊥ b)", "relative_intensity": 2, "raman_active": false, "kinetic_energy": "O 85%", "motion": "bends P₂O₇ groups"}, {"frequency_cm-1": 422, "symmetry": "Bg", "relative_intensity": null, "raman_active": true, "kinetic_energy": "O 87%", "motion": "bends P₂O₇ groups"}, {"frequency_cm-1": 462, "symmetry": "Bu (⊥ b)", "relative_intensity": 0, "raman_active": false, "kinetic_energy": "O 76%, P 23%", "motion": "bends P₂O₇ groups"}, {"frequency_cm-1": 463, "symmetry": "Ag", "relative_intensity": null, "raman_active": true, "kinetic_energy": "O 77%, P 20%", "motion": "bends P₂O₇ groups"}, {"frequency_cm-1": 463, "symmetry": "Bg", "relative_intensity": null, "raman_active": true, "kinetic_energy": "O 80%, P 20%", "motion": "bends P₂O₇ groups"}, {"frequency_cm-1": 465, "symmetry": "Au (∥ b)", "relative_intensity": 0, "raman_active": false, "kinetic_energy": "O 76%, P 20%", "motion": "bends P₂O₇ groups"}, {"frequency_cm-1": 476, "symmetry": "Bu (⊥ b)", "relative_intensity": 5, "raman_active": false, "kinetic_energy": "O 66%, P 32%", "motion": "bends P₂O₇ groups"}, {"frequency_cm-1": 478, "symmetry": "Au (∥ b)", "relative_intensity": 0, "raman_active": false, "kinetic_energy": "O 69%, P 31%", "motion": "bends P₂O₇ groups"}, {"frequency_cm-1": 495, "symmetry": "Ag", "relative_intensity": null, "raman_active": true, "kinetic_energy": "O 70%, P 27%", "motion": "bends P₂O₇ groups"}, {"frequency_cm-1": 496, "symmetry": "Bg", "relative_intensity": null, "raman_active": true, "kinetic_energy": "O 70%, P 27%", "motion": "bends P₂O₇ groups"}, {"frequency_cm-1": 536, "symmetry": "Ag", "relative_intensity": null, "raman_active": true, "kinetic_energy": "O 60%, P 37%", "motion": "bends P₂O₇ groups"}, {"frequency_cm-1": 536, "symmetry": "Bu (⊥ b)", "relative_intensity": 26, "raman_active": false, "kinetic_energy": "O 61%, P 36%", "motion": "bends P₂O₇ groups"}, {"frequency_cm-1": 540, "symmetry": "Au (∥ b)", "relative_intensity": 0, "raman_active": false, "kinetic_energy": "O 60%, P 37%", "motion": "bends P₂O₇ groups"}, {"frequency_cm-1": 542, "symmetry": "Bg", "relative_intensity": null, "raman_active": true, "kinetic_energy": "O 60%, P 37%", "motion": "bends P₂O₇ groups"}, {"frequency_cm-1": 568, "symmetry": "Au (∥ b)", "relative_intensity": 2, "raman_active": false, "kinetic_energy": "O 68%, P 31%", "motion": "bends P₂O₇ groups"}, {"frequency_cm-1": 573, "symmetry": "Bu (⊥ b)", "relative_intensity": 10, "raman_active": false, "kinetic_energy": "O 72%, P 27%", "motion": "bends P₂O₇ groups"}, {"frequency_cm-1": 574, "symmetry": "Ag", "relative_intensity": null, "raman_active": true, "kinetic_energy": "O 69%, P 30%", "motion": "bends P₂O₇ groups"}, {"frequency_cm-1": 576, "symmetry": "Bg", "relative_intensity": null, "raman_active": true, "kinetic_energy": "O 74%, P 26%", "motion": "bends P₂O₇ groups"}, {"frequency_cm-1": 579, "symmetry": "Au (∥ b)", "relative_intensity": 0, "raman_active": false, "kinetic_energy": "O 76%, P 23%", "motion": "bends P₂O₇ groups"}, {"frequency_cm-1": 580, "symmetry": "Bu (⊥ b)", "relative_intensity": 2, "raman_active": false, "kinetic_energy": "O 70%, P 27%", "motion": "bends P₂O₇ groups"}, {"frequency_cm-1": 582, "symmetry": "Bg", "relative_intensity": null, "raman_active": true, "kinetic_energy": "O 74%, P 23%", "motion": "bends P₂O₇ groups"}, {"frequency_cm-1": 586, "symmetry": "Ag", "relative_intensity": null, "raman_active": true, "kinetic_energy": "O 78%, P 20%", "motion": "bends P₂O₇ groups"}, {"frequency_cm-1": 625, "symmetry": "Bu (⊥ b)", "relative_intensity": 5, "raman_active": false, "kinetic_energy": "O 76%, P 22%", "motion": "bends P₂O₇ groups"}, {"frequency_cm-1": 629, "symmetry": "Au (∥ b)", "relative_intensity": 0, "raman_active": false, "kinetic_energy": "O 72%, P 25%", "motion": "bends P₂O₇ groups"}, {"frequency_cm-1": 631, "symmetry": "Ag", "relative_intensity": null, "raman_active": true, "kinetic_energy": "O 72%, P 24%", "motion": "bends P₂O₇ groups"}, {"frequency_cm-1": 633, "symmetry": "Bg", "relative_intensity": null, "raman_active": true, "kinetic_energy": "O 75%, P 23%", "motion": "bends P₂O₇ groups"}, {"frequency_cm-1": 742, "symmetry": "Au (∥ b)", "relative_intensity": 5, "raman_active": false, "kinetic_energy": "P 52%, O 48%", "motion": "stretches P–O symmetrically"}, {"frequency_cm-1": 747, "symmetry": "Ag", "relative_intensity": null, "raman_active": true, "kinetic_energy": "P 52%, O 48%", "motion": "stretches P–O symmetrically"}, {"frequency_cm-1": 753, "symmetry": "Bu (⊥ b)", "relative_intensity": 2, "raman_active": false, "kinetic_energy": "P 50%, O 49%", "motion": "stretches P–O symmetrically"}, {"frequency_cm-1": 754, "symmetry": "Bg", "relative_intensity": null, "raman_active": true, "kinetic_energy": "P 50%, O 49%", "motion": "stretches P–O symmetrically"}, {"frequency_cm-1": 902, "symmetry": "Au (∥ b)", "relative_intensity": 0, "raman_active": false, "kinetic_energy": "O 79%, P 21%", "motion": "stretches P–O antisymmetrically"}, {"frequency_cm-1": 904, "symmetry": "Ag", "relative_intensity": null, "raman_active": true, "kinetic_energy": "O 79%, P 21%", "motion": "stretches P–O antisymmetrically"}, {"frequency_cm-1": 905, "symmetry": "Bu (⊥ b)", "relative_intensity": 71, "raman_active": false, "kinetic_energy": "O 80%, P 20%", "motion": "stretches P–O antisymmetrically"}, {"frequency_cm-1": 906, "symmetry": "Bg", "relative_intensity": null, "raman_active": true, "kinetic_energy": "O 79%, P 21%", "motion": "stretches P–O antisymmetrically"}, {"frequency_cm-1": 1021, "symmetry": "Au (∥ b)", "relative_intensity": 1, "raman_active": false, "kinetic_energy": "O 95%", "motion": "stretches P–O"}, {"frequency_cm-1": 1021, "symmetry": "Ag", "relative_intensity": null, "raman_active": true, "kinetic_energy": "O 95%", "motion": "stretches P–O"}, {"frequency_cm-1": 1025, "symmetry": "Bu (⊥ b)", "relative_intensity": 0, "raman_active": false, "kinetic_energy": "O 95%", "motion": "stretches P–O"}, {"frequency_cm-1": 1028, "symmetry": "Bg", "relative_intensity": null, "raman_active": true, "kinetic_energy": "O 96%", "motion": "stretches P–O"}, {"frequency_cm-1": 1056, "symmetry": "Bu (⊥ b)", "relative_intensity": 7, "raman_active": false, "kinetic_energy": "O 76%, P 24%", "motion": "stretches P–O"}, {"frequency_cm-1": 1056, "symmetry": "Au (∥ b)", "relative_intensity": 100, "raman_active": false, "kinetic_energy": "O 65%, P 35%", "motion": "stretches P–O"}, {"frequency_cm-1": 1058, "symmetry": "Ag", "relative_intensity": null, "raman_active": true, "kinetic_energy": "O 64%, P 36%", "motion": "stretches P–O"}, {"frequency_cm-1": 1068, "symmetry": "Bg", "relative_intensity": null, "raman_active": true, "kinetic_energy": "O 79%, P 21%", "motion": "stretches P–O"}, {"frequency_cm-1": 1071, "symmetry": "Bg", "relative_intensity": null, "raman_active": true, "kinetic_energy": "O 60%, P 40%", "motion": "stretches P–O antisymmetrically"}, {"frequency_cm-1": 1071, "symmetry": "Bu (⊥ b)", "relative_intensity": 40, "raman_active": false, "kinetic_energy": "O 61%, P 39%", "motion": "stretches P–O antisymmetrically"}, {"frequency_cm-1": 1078, "symmetry": "Au (∥ b)", "relative_intensity": 5, "raman_active": false, "kinetic_energy": "O 69%, P 31%", "motion": "stretches P–O"}, {"frequency_cm-1": 1078, "symmetry": "Ag", "relative_intensity": null, "raman_active": true, "kinetic_energy": "O 65%, P 35%", "motion": "stretches P–O antisymmetrically"}, {"frequency_cm-1": 1092, "symmetry": "Au (∥ b)", "relative_intensity": 25, "raman_active": false, "kinetic_energy": "O 66%, P 34%", "motion": "stretches P–O"}, {"frequency_cm-1": 1098, "symmetry": "Ag", "relative_intensity": null, "raman_active": true, "kinetic_energy": "O 68%, P 32%", "motion": "stretches P–O"}, {"frequency_cm-1": 1123, "symmetry": "Bu (⊥ b)", "relative_intensity": 41, "raman_active": false, "kinetic_energy": "O 63%, P 37%", "motion": "stretches P–O antisymmetrically"}, {"frequency_cm-1": 1132, "symmetry": "Bg", "relative_intensity": null, "raman_active": true, "kinetic_energy": "O 61%, P 39%", "motion": "stretches P–O antisymmetrically"}, {"frequency_cm-1": 1136, "symmetry": "Ag", "relative_intensity": null, "raman_active": true, "kinetic_energy": "O 61%, P 39%", "motion": "stretches P–O antisymmetrically"}, {"frequency_cm-1": 1146, "symmetry": "Au (∥ b)", "relative_intensity": 0, "raman_active": false, "kinetic_energy": "O 61%, P 39%", "motion": "stretches P–O antisymmetrically"}, {"frequency_cm-1": 1155, "symmetry": "Bu (⊥ b)", "relative_intensity": 99, "raman_active": false, "kinetic_energy": "O 63%, P 37%", "motion": "stretches P–O antisymmetrically"}, {"frequency_cm-1": 1161, "symmetry": "Bg", "relative_intensity": null, "raman_active": true, "kinetic_energy": "O 60%, P 40%", "motion": "stretches P–O antisymmetrically"}, {"frequency_cm-1": 1180, "symmetry": "Ag", "relative_intensity": null, "raman_active": true, "kinetic_energy": "O 65%, P 35%", "motion": "stretches P–O antisymmetrically"}, {"frequency_cm-1": 1225, "symmetry": "Bg", "relative_intensity": null, "raman_active": true, "kinetic_energy": "O 63%, P 37%", "motion": "stretches P–O antisymmetrically"}, {"frequency_cm-1": 1227, "symmetry": "Bu (⊥ b)", "relative_intensity": 10, "raman_active": false, "kinetic_energy": "O 63%, P 37%", "motion": "stretches P–O antisymmetrically"}, {"frequency_cm-1": 1248, "symmetry": "Au (∥ b)", "relative_intensity": 1, "raman_active": false, "kinetic_energy": "O 64%, P 36%", "motion": "stretches P–O antisymmetrically"}]}, "ground_state": {"method": "r²SCAN+U", "program": "dft", "energy_above_hull_meV_per_atom": 0, "magnetic_order": "antiferromagnetic"}, "notes_on_the_results": {"notes": ["The second strongest line, at 1155 cm⁻¹, is 99% as strong as the strongest, so a small error could make them change places.", "The Born charges, as means over directions and each element's atoms, are 1.38 for Cs, 3.60 for Mo, 3.83 for P and −1.81 for O. A line's dipole needn't follow from the mean Born charges, since their principal values run from −3.41 to −0.89 for O."]}, "run_times": {"this_property": ["r²SCAN+U finite-difference Γ-point phonons with their ground state (44 atoms, 16 k-points, spin-polarised): 54 min on 16 vCPUs (Intel Xeon).", "r²SCAN+U single point with Berry-phase polarisation, 67 runs (44 atoms, 3×3×3 k-mesh, spin-polarised): 32 s to 1.8 min each on 16 vCPUs, summing to 77 min.", "HSE06 single point (44 atoms, 4 k-points, spin-polarised): 93 s on 16 vCPUs (Intel Xeon).", "HSE06 DFPT permittivity and Born charges with their ground state (44 atoms, 4 k-points, further k-points of its own for the field's response, spin-polarised): 9.4 min on 32 vCPUs (Intel Xeon).", "Together these used 40 vCPU-hours."]}}